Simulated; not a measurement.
{"formula": "Na3U2NpN6", "space_group": "C2/m", "property": "Bader charges", "method": {"name": "r²SCAN, with Bader's analysis of the density", "program": "our DFT code", "known_error": "In our tests on over 100 crystals, our DFT code's and VASP's mean charges of an element differed by 0.01 e in the median, and by about 0.3 e at most, in perchlorates, where our DFT code's match a calculation with all the electrons."}, "notes": ["A Bader charge is not an oxidation state: in a salt it's usually smaller, and in an alloy it also counts how the atoms share the space.", "Our own script averages the atoms' charges, and gives any maximum of the density on a bond between two like atoms of a non-metal or metalloid to those atoms.", "Electrons between the atoms, as in an electride, count as an atom's unless the density has a maximum there.", "The values leave out spin–orbit coupling.", "The remaining notes are on the crystal's structure and ground state.", "A partly filled 5f shell has several states in r²SCAN, and a calculation can end in one that is up to 0.1 eV per atom above the lowest, with another gap and another ranking of the magnetic orders. In our tests, r²SCAN's volumes for metals with moments on uranium, plutonium or americium ran from 6% too small to 15% too large. In our tests against measurement, r²SCAN bound U₂N₃ too strongly, by 0.12 to 0.15 eV per atom, though it had UN's formation energy right.", "The ground state's moments on uranium and neptunium are the spins alone, without the orbital moments that spin–orbit coupling brings. The real moments on uranium and neptunium, and their order, may be quite different, and in many such metals they vanish.", "DFT can miss strong correlation in the 5f bands of uranium and neptunium, so the real states at the Fermi level may be quite different.", "r²SCAN can give a metal moments that are too large, or that the real one lacks, and can choose the wrong order."], "caution": "The crystal's structure or ground state is in some doubt; see the notes after the results.", "values": {"mean_charges_e": {"Na": 0.84, "U": 2.37, "Np": 2.17, "N": -1.57}, "mean_basin_volumes_Å3": {"Na": 9.1, "U": 16.8, "Np": 17.3, "N": 16.9}}, "structure": {"cell": {"a": 15.24, "b": 3.49, "c": 6.901, "beta": 101.71}, "sites": [["Na", "2a", 0, 0, 0], ["Na", "4i", 0.3325, 0, 0.6646], ["U", "4i", 0.3332, 0, 0.1675], ["Np", "2c", 0, 0, 0.5], ["N", "4i", 0.156, 0, 0.6264], ["N", "4i", 0.1813, 0, 0.0448], ["N", "4i", 0.4827, 0, 0.2848]], "relaxed_in": "r²SCAN", "starting_structure": "a calculated one from the Alexandria database"}, "ground_state": {"method": "r²SCAN", "program": "our DFT code", "energy_above_hull_meV_per_atom": 12, "magnetic_order": "ferromagnetic", "kind_of_order_is_decided_in_this_method": false}, "notes_on_the_results": {"notes": ["The remaining notes are on the crystal's structure and ground state.", "The magnetic order is undecided, since the lowest states are too close to rank with confidence."]}, "run_times": {"this_property": ["Our DFT code, r²SCAN single point with Bader charges (12 atoms, 588 k-points, spin-polarised): 57 s on 16 vCPUs (AMD EPYC)."]}}